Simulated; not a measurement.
{"formula": "Pb5ZrTi4O15", "space_group": "Cmm2", "property": "phonon spectrum", "method": {"name": "harmonic phonons by finite displacements in r²SCAN", "program": "The DFT code for the forces and phonopy 4.13 for the interpolation, with our own scripts for the force constants and sums", "known_error": "In our tests of r²SCAN on insulators without moments, the highest optical frequency at Γ, without any longitudinal shift, was typically 1.3% from the measured one (91 crystals) and the entropy at 298 K 1.2% (62), with nine in ten within about 6 and 4%, but one soft polar mode was 30% too low."}, "notes": ["The force constants are from frozen waves at 6 distinct wavevectors, on a superlattice that is at least 8 Å across.", "The LO–TO splitting is from Born charges and ε∞ found by perturbation theory with r²SCAN.", "The optical frequencies at Γ are without the shift of the longitudinal modes.", "The sums over the modes are given whether or not the crystal survives to each temperature, and leave out anharmonicity and thermal expansion.", "An instability between the calculated wavevectors could be missed, as could a weak one to a uniform strain.", "The Debye temperature is that of a Debye spectrum with the same mean frequency, and can lie far from the usual one, which rests on the sound waves.", "The dispersion's lines are in the reciprocal axes of the conventional cell, and run from Γ up to the wave that doubles the primitive cell. A point with * is interpolated, which is least sure for the lowest branches, and can make a real mode imaginary. At ζ = 0 the longitudinal modes have their shift for that direction. On a superlattice under 10 Å across, a low mode with * can be off by half or more, as one was in our test of HfVGe. Here the interpolation may well make the lowest modes too soft.", "Wavevectors q are in the reciprocal axes of the conventional cell. After ≡ comes the shortest equivalent one.", "The vibrations are calculated without spin–orbit coupling, which can shift them with such heavy atoms.", "The remaining notes are on the crystal's structure and ground state.", "The gap in r²SCAN is typically 20 to 30% too narrow, by our tests."], "caution": "Some of these results are doubtful; see the notes after them.", "structure": {"cell": {"a": 5.526, "b": 27.645, "c": 4.381}, "sites": [["Pb", "2a", 0, 0, 0], ["Pb", "4e", 0, 0.2004, -0.0056], ["Pb", "4e", 0, 0.3974, 0.9962], ["Zr", "2b", 0, 0.5, 0.4433], ["Ti", "4e", 0, 0.1025, 0.4478], ["Ti", "4e", 0, 0.2991, 0.4461], ["O", "2b", 0, 0.5, 0.8924], ["O", "4c", 0.25, 0.25, 0.3507], ["O", "4e", 0, 0.103, 0.8459], ["O", "4e", 0, 0.2997, 0.8443], ["O", "8f", 0.2403, 0.0529, 0.3517], ["O", "8f", 0.2484, 0.3485, 0.3477]], "relaxed_in": "r²SCAN", "starting_structure": "a calculated one from the Materials Project"}, "values": {"has_imaginary_modes": false, "highest_frequency_cm-1": 866, "optical_frequencies_at_gamma_cm-1": [44, 49, 58, 58, 60, 64, 65, 73, 75, 76, 77, 79, 82, 87, 115, 117, 132, 143, 147, 151, 164, 190, 194, 196, 199, 210, 211, 214, 227, 231, 237, 240, 258, 260, 267, 272, 275, 285, 287, 295, 297, 303, 307, 307, 320, 322, 347, 367, 374, 376, 384, 388, 396, 432, 454, 458, 462, 472, 479, 489, 509, 519, 526, 536, 671, 678, 691, 717, 735, 745, 754, 773], "highest_longitudinal_frequency_at_gamma_cm-1": 835, "frequencies_at_zone_boundary_cm-1": {"q = (1, 0, 0) ≡ (0, 1, 0)": [30, 32, 34, 36, 50, 56, 59, 60, 63, 65, 71, 72, 78, 79, 81, 82, 101, 114, 125, 132, 136, 142, 165, 170, 180, 181, 184, 194, 219, 225, 228, 231, 234, 235, 243, 260, 269, 276, 279, 284, 285, 288, 300, 301, 304, 318, 325, 335, 342, 349, 363, 372, 386, 394, 400, 433, 436, 437, 462, 465, 472, 478, 490, 518, 526, 536, 665, 669, 684, 695, 719, 732, 747, 754, 774], "q = (0, 0, 1/2)": [43, 45, 52, 54, 54, 54, 62, 62, 68, 69, 74, 76, 86, 87, 101, 135, 136, 137, 148, 150, 153, 153, 156, 159, 163, 174, 183, 189, 190, 195, 201, 201, 204, 205, 224, 226, 250, 262, 273, 277, 284, 287, 293, 305, 314, 322, 325, 330, 336, 358, 364, 370, 372, 387, 390, 394, 399, 427, 429, 442, 457, 462, 485, 503, 516, 520, 581, 625, 634, 661, 777, 829, 836, 846, 866], "q = (1, 0, 1/2) ≡ (0, 1, 1/2)": [44, 47, 49, 52, 54, 58, 60, 62, 68, 69, 79, 80, 84, 85, 91, 113, 138, 144, 148, 149, 152, 156, 165, 172, 176, 177, 181, 186, 186, 188, 195, 204, 204, 216, 218, 251, 252, 256, 261, 283, 291, 298, 299, 301, 312, 316, 318, 323, 328, 339, 361, 366, 376, 392, 394, 404, 421, 422, 428, 431, 442, 457, 486, 514, 521, 533, 570, 610, 651, 655, 777, 829, 834, 852, 863], "q = (1/2, 1/2, 0)": [46, 53, 55, 56, 57, 67, 68, 70, 72, 73, 80, 83, 92, 92, 102, 132, 142, 146, 149, 149, 166, 167, 174, 176, 182, 213, 222, 230, 234, 237, 244, 248, 252, 256, 269, 272, 277, 277, 286, 292, 293, 297, 305, 308, 310, 316, 326, 329, 346, 346, 347, 360, 361, 364, 364, 454, 456, 460, 471, 478, 484, 491, 495, 498, 510, 529, 650, 652, 674, 677, 718, 734, 736, 746, 748], "q = (1/2, 1/2, 1/2)": [46, 53, 53, 56, 56, 57, 60, 61, 63, 63, 70, 72, 74, 76, 77, 112, 118, 131, 139, 144, 164, 164, 167, 176, 181, 186, 192, 198, 200, 210, 221, 223, 246, 259, 261, 267, 276, 277, 284, 291, 300, 301, 308, 315, 319, 326, 329, 350, 352, 352, 376, 388, 390, 401, 402, 406, 408, 414, 421, 424, 448, 449, 477, 491, 505, 570, 615, 616, 641, 646, 760, 824, 826, 834, 837]}, "dispersion_cm-1": {"(ζ, 0, 0)": {"ζ = 0": [0, 0, 0, 45, 49, 58, 58, 60, 64, 65, 73, 75, 77, 79, 82, 87, 105, 117, 125, 132, 143, 147, 151, 164, 190, 194, 196, 199, 210, 211, 214, 231, 237, 240, 256, 258, 267, 272, 275, 285, 285, 295, 297, 303, 303, 307, 320, 322, 347, 367, 372, 376, 384, 388, 396, 429, 432, 454, 458, 462, 472, 479, 493, 509, 526, 536, 671, 678, 679, 691, 717, 735, 745, 754, 773], "ζ = 1/2*": [46, 53, 55, 56, 56, 67, 68, 69, 72, 73, 80, 85, 87, 98, 98, 129, 140, 144, 147, 162, 165, 168, 170, 179, 181, 214, 222, 223, 233, 243, 245, 247, 252, 258, 261, 275, 278, 285, 286, 288, 290, 298, 304, 308, 310, 316, 325, 330, 346, 346, 347, 360, 361, 363, 365, 455, 455, 459, 472, 477, 484, 493, 494, 498, 510, 529, 650, 652, 675, 677, 718, 734, 737, 746, 749], "ζ = 1": [30, 32, 34, 36, 50, 56, 59, 60, 63, 65, 71, 72, 78, 79, 81, 82, 101, 114, 125, 132, 136, 142, 165, 170, 180, 181, 184, 194, 219, 225, 228, 231, 234, 235, 243, 260, 269, 276, 279, 284, 285, 288, 300, 301, 304, 318, 325, 335, 342, 349, 363, 372, 386, 394, 400, 433, 436, 437, 462, 465, 472, 478, 490, 518, 526, 536, 665, 669, 684, 695, 719, 732, 747, 754, 774]}, "(0, ζ, 0)": {"ζ = 0": [0, 0, 0, 44, 49, 58, 58, 60, 65, 65, 73, 77, 77, 77, 80, 82, 115, 117, 120, 132, 143, 147, 151, 164, 190, 194, 196, 203, 210, 211, 214, 227, 232, 240, 258, 259, 267, 272, 275, 285, 287, 294, 295, 303, 307, 307, 320, 322, 347, 362, 374, 375, 384, 388, 396, 426, 432, 454, 458, 462, 472, 479, 489, 519, 526, 536, 665, 671, 682, 697, 717, 735, 745, 755, 773], "ζ = 1/2*": [17, 18, 34, 40, 49, 49, 58, 60, 65, 68, 74, 74, 78, 79, 79, 82, 107, 117, 122, 134, 138, 143, 159, 168, 183, 187, 190, 201, 209, 221, 223, 229, 234, 238, 250, 260, 268, 275, 277, 286, 286, 288, 299, 302, 304, 314, 319, 329, 347, 354, 369, 373, 386, 391, 398, 429, 433, 446, 462, 463, 472, 479, 490, 519, 526, 536, 665, 670, 683, 696, 718, 734, 746, 755, 774], "ζ = 1": [30, 32, 34, 36, 50, 56, 59, 60, 63, 65, 71, 72, 78, 79, 81, 82, 101, 114, 125, 132, 136, 142, 165, 170, 180, 181, 184, 194, 219, 225, 228, 231, 234, 235, 243, 260, 269, 276, 279, 284, 285, 288, 300, 301, 304, 318, 325, 335, 342, 349, 363, 372, 386, 394, 400, 433, 436, 437, 462, 465, 472, 478, 490, 518, 526, 536, 665, 669, 684, 695, 719, 732, 747, 754, 774]}, "(0, 0, ζ)": {"ζ = 0": [0, 0, 0, 44, 49, 58, 58, 60, 64, 65, 73, 75, 77, 77, 79, 82, 87, 115, 117, 132, 143, 147, 151, 184, 194, 196, 199, 200, 210, 212, 223, 227, 231, 237, 240, 258, 259, 267, 272, 275, 285, 287, 297, 297, 303, 307, 309, 320, 322, 352, 367, 374, 376, 384, 396, 432, 454, 457, 462, 463, 472, 479, 489, 509, 519, 526, 550, 672, 678, 691, 731, 745, 754, 771, 835], "ζ = 1/4*": [35, 36, 47, 49, 51, 54, 61, 62, 67, 69, 73, 75, 76, 82, 83, 105, 111, 127, 137, 141, 148, 150, 151, 168, 169, 179, 181, 183, 206, 210, 214, 224, 224, 229, 233, 239, 252, 268, 273, 274, 287, 288, 294, 297, 309, 315, 316, 319, 330, 345, 358, 369, 372, 385, 393, 429, 430, 431, 453, 460, 461, 463, 487, 505, 518, 523, 574, 634, 636, 672, 764, 795, 804, 816, 852], "ζ = 1/2": [43, 45, 52, 54, 54, 54, 62, 62, 68, 69, 74, 76, 86, 87, 101, 135, 136, 137, 148, 150, 153, 153, 156, 159, 163, 174, 183, 189, 190, 195, 201, 201, 204, 205, 224, 226, 250, 262, 273, 277, 284, 287, 293, 305, 314, 322, 325, 330, 336, 358, 364, 370, 372, 387, 390, 394, 399, 427, 429, 442, 457, 462, 485, 503, 516, 520, 581, 625, 634, 661, 777, 829, 836, 846, 866]}}, "density_of_states": {"bin_width_cm-1": 50, "percent_of_modes": [3, 17, 6, 11, 9, 10, 11, 7, 5, 6, 3, 1, 3, 2, 1, 3, 3, 0]}, "mean_frequency_cm-1": 303, "mean_frequency_by_element_cm-1": {"Pb": 75, "Zr": 226, "Ti": 322, "O": 379}, "debye_temperature_of_the_mean_frequency_K": 581, "widest_gap_cm-1": 20, "branch_groups": [{"branches": 70, "range_cm-1": [0, 697], "kinetic_energy_percent": {"O": 58, "Pb": 21, "Ti": 16}}, {"branches": 5, "range_cm-1": [717, 866], "kinetic_energy_percent": {"O": 85, "Ti": 14}}], "zero_point_energy_meV_per_atom": 56.3, "vibrational_free_energy_meV_per_atom": {"50 K": 56, "100 K": 53, "200 K": 39, "298 K": 17, "600 K": -88, "1000 K": -283}, "vibrational_entropy_J_per_K_mol_atoms": {"50 K": 3.1, "100 K": 8.2, "200 K": 17.7, "298 K": 25.1, "600 K": 40.6, "1000 K": 52.9}, "isochoric_heat_capacity_J_per_K_mol_atoms": {"50 K": 5.0, "100 K": 10.2, "200 K": 17.0, "298 K": 20.2, "600 K": 23.5, "1000 K": 24.4}, "isochoric_specific_heat_at_298_K_J_per_g_K": 0.325, "mean_on_site_force_constant_N_per_m": {"Pb": 99, "Zr": 353, "Ti": 382, "O": 170}, "rms_displacement_along_one_axis_at_298_K_Å": null, "rms_displacement_along_one_axis_at_0_K_Å": null, "rms_displacement_by_axis_at_298_K_Å": null}, "ground_state": {"method": "r²SCAN", "program": "dft", "energy_above_hull_meV_per_atom": 10, "magnetic_order": "none"}, "notes_on_the_results": {"notes": ["No mode is imaginary at the wavevectors that were calculated. Between them the interpolation dips to 13i cm⁻¹ in a few modes, which is probably its own error.", "The zone's boundary is listed only where a wave doubles the cell. The softest mode there has 81% of its kinetic energy on Pb, and moves the atoms mostly along a. Pb moves furthest.", "The displacements are unsettled and may be far off, and the sums at 50 to 200 K are less sure than the rest, since they rest on the longest waves, which the interpolation makes too soft."]}, "run_times": {"this_property": ["r²SCAN single point (25 atoms, 96 k-points): 1.8 min on 4 vCPUs (AMD EPYC).", "r²SCAN single point, 191 runs: from 29 s (25 atoms, 96 k-points) to 84 s (50 atoms, 48 k-points) on 16 vCPUs (AMD EPYC), summing to 3.0 h.", "r²SCAN DFPT permittivity and Born charges with their ground state (25 atoms, 30 k-points, further k-points of its own for the field's response): 47 s on 16 vCPUs (AMD EPYC).", "phonopy, phonon spectrum and thermal properties from given force constants (25 atoms): 21 s on 4 vCPUs (Intel Xeon).", "phonopy, phonon density of states from given force constants (25 atoms): 6 s on 4 vCPUs (Intel Xeon).", "phonopy, phonon dispersion from given force constants (25 atoms): 2 s on 4 vCPUs (Intel Xeon).", "Together these used 49 vCPU-hours."]}}